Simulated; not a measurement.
{"formula": "MgAlB14", "space_group": "Imma", "property": "relaxed structure and formation energy", "method": {"name": "r²SCAN", "program": "dft", "known_error": "On alloys and other crystals with few anions or none in our tests, it missed measured formation enthalpies by 0.05 eV per atom and volumes by 1.5% on average. Its competing phases and elements may have used one too. Put on one zero, their energies agreed within 0.13 meV per atom in nine of ten, but about one magnetic run in fifty ended in another state."}, "notes": ["A learned potential took the relaxation's first steps, and DFT finished it. No distortion of lower symmetry was looked for, except any that an order of spins or orbitals brings, so the crystal may be unstable against one.", "The hull is built from a list of measured and predicted phases of these elements, in the same method. Most of those were relaxed by a learned potential and then loosely by DFT, which in a few left the potential's cell as it was.", "The states at the Fermi level are averaged over about 0.1 eV.", "A label such as B1 counts that element's sites, in the structure's order.", "The formation energy is relative to hcp Mg, fcc Al and α-rhombohedral B.", "Our list of phases has no other structure of this formula, so none was compared."], "values": {"formation_energy_eV_per_atom": -0.099, "energy_above_hull_meV_per_atom": 28, "cohesive_energy_eV_per_atom": 5.85, "band_gap_eV": 0.0, "states_at_fermi_level_per_eV_per_atom": 0.07, "unenhanced_sommerfeld_coefficient_mJ_per_K2_per_mol_of_atoms": 0.17, "density_g_per_cm3": 2.73, "volume_Å3_per_atom": 7.71, "magnetic_order": "none", "dimensions_of_bonding": 3, "is_polar": false, "nearest_neighbours_Å": {"B–B": 1.72, "Al–B": 2.1, "Mg–B": 2.42}, "neighbours": {"Mg": "16 B at 2.42 to 2.81 Å [4 more B at 3.22 Å]", "Al": "12 B (4 at 2.10, 4 at 2.32 and 4 at 2.40 Å) [4 more B at 2.85 Å]", "B1": "6 B at 1.77 to 1.84 Å and 2 Al at 2.32 Å", "B2": "4 B (2 at 1.75, 1 at 1.83 and 1 at 2.08 Å), 2 Al at 2.10 Å and 1 Mg at 2.42 Å", "B3": "6 B at 1.72 to 1.84 Å and 1 Mg at 2.70 Å", "B4": "6 B at 1.75 to 1.89 Å and 2 Mg at 2.62 and 2.78 Å", "B5": "6 B at 1.75 to 1.83 Å, 1 Al at 2.40 Å and 1 Mg at 2.81 Å"}, "shortest_distances_of_other_pairs_Å": {"Al–Al": 2.95, "Mg–Mg": 3.35, "Mg–Al": 3.57}, "lowest_mixture_of_other_formulas": [{"formula": "MgAl2B28", "space_group": "P1", "share_of_atoms": 0.718, "formation_energy_eV_per_atom": -0.112, "structure_is_from": "the Materials Project"}, {"formula": "MgB7", "space_group": "Imma", "share_of_atoms": 0.185, "formation_energy_eV_per_atom": -0.16, "structure_is_from": "the Materials Project"}, {"formula": "MgAlB4", "space_group": "P6/mmm", "share_of_atoms": 0.097, "formation_energy_eV_per_atom": -0.182, "structure_is_from": "the Materials Project"}], "energy_above_that_mixture_meV_per_atom": 28}, "measured": ["Measured: density 2.6 g/cm³ (nominal composition, metal sites partly occupied).", "Measured: density 2.64 g/cm³ (orthorhombic, polycrystal, water displacement)."], "structure": {"cell": {"a": 5.9, "b": 10.323, "c": 8.099}, "sites": [["Mg", "4e", 0, 0.25, 0.6519], ["Al", "4c", 0.25, 0.25, 0.25], ["B", "8h", 0, 0.0877, 0.1711], ["B", "8h", 0, 0.1491, 0.3827], ["B", "8h", 0, 0.1669, 0.9679], ["B", "16j", 0.1604, 0.0631, 0.8364], ["B", "16j", 0.2461, 0.0808, 0.0465]], "relaxed_in": "r²SCAN", "before_relaxation": {"source": "a calculated one from the Alexandria database", "space_group": "Imma", "cell": {"a": 5.913, "b": 10.359, "c": 8.117}, "sites": [["Mg", "4e", 0, 0.25, 0.6518], ["Al", "4c", 0.25, 0.25, 0.25], ["B", "8h", 0, 0.0871, 0.1715], ["B", "8h", 0, 0.1489, 0.3829], ["B", "8h", 0, 0.1668, 0.9686], ["B", "16j", 0.16, 0.0628, 0.8363], ["B", "16j", 0.2462, 0.0805, 0.0463]]}}, "notes_on_the_results": {"notes": ["The relaxed crystal is itself among the listed phases, one from Alexandria.", "No moments survive from a start with parallel spins.", "Its Fermi level lies about 1.4 eV above a gap of about 1.0 eV, with 2 electrons between them for every 32 atoms."]}, "run_times": {"relaxation_and_ground_state": ["The learned potential PET-MAD, first guess at the structure, which DFT may not use (32 atoms): 12 s on 4 vCPUs (Intel Xeon).", "r²SCAN single point (32 atoms, 45 k-points, spin-polarised): 13 s on 4 vCPUs (AMD EPYC).", "r²SCAN single point, 3 runs (32 atoms): from 7 s (144 k-points, light settings) to 14 s (360 k-points) on 16 vCPUs (AMD EPYC), summing to 32 s.", "r²SCAN relaxation (32 atoms, 192 k-points, 8 steps): 15 s on 16 vCPUs (AMD EPYC).", "r²SCAN single point with band energies (32 atoms, 192 k-points, bands at 182 k-points): 16 s on 16 vCPUs (AMD EPYC).", "Together these used 18 vCPU-minutes."]}}